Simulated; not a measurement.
{"formula": "Ti11Co4Pt9", "space_group": "P2/m", "property": "magnetic ground state among collinear orders", "method": {"name": "r²SCAN", "program": "dft", "known_error": "On metals of V to Ni other than oxides and halides in our tests, it told rightly whether a magnet has a net moment or is an antiferromagnet in 82 of 96, made strong magnets' net moments 14% too large on average, and gave moments to 13 of 22 that have no magnetic order. Its competing phases and elements may have used any of our builds. Put on one zero, their energies agreed within 0.13 meV per atom in nine of ten, but about one magnetic run in fifty ended in another state."}, "notes": ["The moments are spins alone, and a site's is that within a sphere whose radius is about 0.4 of its atom's shortest bond.", "A label such as Ti1 counts that element's sites, in the structure's order.", "The values with spin–orbit coupling rest on a further run, with no atom moved and the spins started along c. All the others leave it out.", "The polarisation is averaged over about 0.1 eV.", "Moments that are too large can reverse the polarisation's sign, as they do in iron.", "r²SCAN puts the magnetic metals Cr, Fe and Co too low in energy beside many of their compounds, so one that has been made can seem unstable, most of all where that element is among its competing phases.", "In our tests r²SCAN made most magnetic metals' net moments too large, a few by over half. A weak moment can be several times too large, and even a large one may not be real."], "caution": "Some of these results are doubtful; see the notes after them.", "structure": {"cell": {"a": 11.396, "b": 2.843, "c": 11.492, "beta": 110.47}, "sites": [["Ti", "1a", 0, 0, 0], ["Ti", "2m", 0.072, 0, 0.4214], ["Ti", "2m", 0.1588, 0, 0.8538], ["Ti", "2m", 0.3072, 0, 0.3114], ["Ti", "2m", 0.3692, 0, 0.6334], ["Ti", "2m", 0.4152, 0, 0.0727], ["Co", "2n", 0.2496, 0.5, 0.4566], ["Co", "2n", 0.4531, 0.5, 0.2522], ["Pt", "1h", 0.5, 0.5, 0.5], ["Pt", "2n", 0.0661, 0.5, 0.225], ["Pt", "2n", 0.1499, 0.5, 0.6405], ["Pt", "2n", 0.2203, 0.5, 0.0814], ["Pt", "2n", 0.3669, 0.5, 0.8493]], "relaxed_in": "r²SCAN", "starting_structure": "a calculated one from the Alexandria database"}, "values": {"magnetic_order": "ferrimagnetic", "kind_of_order_is_decided_in_this_method": false, "net_moment_μB_per_formula_unit": 2.26, "magnetisation_T": 0.075, "site_moments_μB": {"Ti1": 0.62, "Ti4": [-0.02, -0.14], "Ti3": 0.56, "Ti5": [0.0, -0.15], "Ti6": [0.09, -0.09], "Ti2": -0.11, "Co2": [0.4, -0.4], "Co1": 0.47}, "spin_polarisation_at_fermi_level_percent": 7, "with_spin_orbit": {"sizes_of_spin_moments_μB": {"Ti": {"from": 0.01, "to": 0.63}, "Co": 0.46}, "net_spin_moment_μB_per_formula_unit": 2.33}, "without_it_on_the_same_k_points": {"sizes_of_spin_moments_μB": {"Ti": {"from": 0.0, "to": 0.63}, "Co": 0.46}, "net_spin_moment_μB_per_formula_unit": 2.39}, "list_of_orders": [{"order": "parallel spins", "energy_meV_per_magnetic_atom": 0}, {"order": "the ground state's order (spins opposed in none of the Ti–Ti pairs at 2.84 Å, half of the Co–Co pairs at 3.84 Å, 1/4 of the Co–Ti pairs at 4.91 Å and 1/4 at 5.21 Å)", "energy_meV_per_magnetic_atom": 0.6}, {"order": "spins opposed in none of the Ti–Ti pairs at 2.84 Å, none of the Co–Co pairs at 3.84 Å, none of the Co–Ti pairs at 4.91 Å and all at 5.21 Å", "energy_meV_per_magnetic_atom": 0.9}, {"order": "spins opposed in all of the Ti–Ti pairs at 2.84 Å (0.2 to 0.5 μB on Ti and no moment on Co)", "energy_meV_per_magnetic_atom": 16.0}]}, "ground_state": {"method": "r²SCAN", "program": "dft", "energy_above_hull_meV_per_atom": 18}, "notes_on_the_results": {"notes": ["By their coarse meshes of k-points, the list's energies can be several meV off.", "The crystal's relaxation began in space group Cmmm with 24 atoms in the primitive cell, and didn't keep that symmetry.", "The magnetic order is undecided, since the lowest states are too close to rank with confidence. One of them has opposed spins and no net moment, and the values are for another. Spins are parallel out to 2.87 Å, and opposed in half of the Co1–Co2 pairs at 3.84 Å and in none of the Ti1–Ti3 pairs at 4.04 Å.", "This is the lowest state found from 47 collinear starts. The list's distances and energies, per magnetic atom, are from rougher runs with fewer k-points, on the structure relaxed from parallel spins. With the two compared states relaxed and with the full k-points, this state lies 0.4 meV per magnetic atom below parallel spins. The list leaves out further states, from +1.1 up. The atoms that count as magnetic here are 3/11 of the Ti and all of the Co."]}}